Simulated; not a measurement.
{"formula": "CeIBr", "space_group": "P6_3/mmc", "property": "magnetic ground state among collinear orders", "method": {"name": "r²SCAN+rVV10", "program": "dft", "known_error": "On compounds of Ce, Yb and the actinides in our tests, it told rightly whether a magnet has a net moment or is an antiferromagnet in 29 of 41, and gave moments to 30 of 43 that have no magnetic order. Its competing phases and elements may have used any of our builds. Put on one zero, their energies agreed within 0.13 meV per atom in nine of ten, but about one magnetic run in fifty ended in another state."}, "notes": ["The moments are spins alone, and a site's is that within a sphere whose radius is about 0.4 of its atom's shortest bond.", "A label such as Ce1 counts that element's sites, in the structure's order.", "The polarisation is averaged over about 0.1 eV, and is negative since it favours the spin of the negative moments.", "r²SCAN leaves the 4f electron of trivalent Ce at the Fermi level, which can make an insulator a metal. A partly filled 4f shell has several states in r²SCAN, and a calculation can end in one that is up to 0.1 eV per atom above the lowest.", "Without a U, r²SCAN+rVV10 can turn an insulating oxide or halide with moments into a metal.", "r²SCAN+rVV10 can give a metal moments that are too large, or that the real one lacks, and can choose the wrong order.", "The moment on Ce is the spin alone, without the orbital moment, which opposes the spin and is usually larger."], "caution": "Some of these results are doubtful; see the notes after them.", "structure": {"cell": {"a": 4.135, "c": 29.242}, "sites": [["Ce", "2a", 0, 0, 0], ["Ce", "2c", "1/3", "2/3", 0.25], ["I", "4f", "1/3", "2/3", 0.0738], ["Br", "4e", 0, 0, 0.1858]], "relaxed_in": "r²SCAN+rVV10", "starting_structure": "a calculated one, made by putting other elements into a structure from the Materials Project or the Crystallography Open Database and relaxing it with the learned potential PET-OMat"}, "values": {"magnetic_order": "ferrimagnetic", "kind_of_order_is_decided_in_this_method": false, "net_moment_μB_per_formula_unit": 0.01, "magnetisation_T": 0.001, "site_moments_μB": {"Ce1": -1.44, "Ce2": 1.38}, "spin_polarisation_at_fermi_level_percent": -43, "list_of_orders": [{"order": "spins opposed in none of the Ce1–Ce1 pairs at 4.15 Å and half of the Ce1–Ce2 pairs at 7.67 Å", "energy_meV_per_magnetic_atom": -26}, {"order": "spins opposed in 2/3 of the Ce1–Ce1 pairs at 4.15 Å and 2/3 of the Ce1–Ce2 pairs at 7.67 Å", "energy_meV_per_magnetic_atom": -22}, {"order": "the ground state's order (spins opposed in none of the Ce1–Ce1 pairs at 4.15 Å and all of the Ce1–Ce2 pairs at 7.67 Å)", "energy_meV_per_magnetic_atom": 0}]}, "ground_state": {"method": "r²SCAN+rVV10", "program": "dft", "energy_above_hull_meV_per_atom": 39}, "notes_on_the_results": {"notes": ["By their coarse meshes of k-points, the list's energies can be several meV off.", "The magnetic order is undecided, since the states that were compared may fill their orbitals differently. The values are for the one that ends lowest. Spins are parallel out to 7.16 Å, and opposed in all of the Ce1–Ce2 pairs at 7.69 Å and in none of the Ce1–Ce1 pairs at 8.27 Å.", "This is the lowest state found from 12 collinear starts. The list's distances and energies, per Ce, are from rougher runs with fewer k-points, on the structure relaxed from parallel spins. With the two compared states relaxed and with the full k-points, this state lies 147 meV per Ce below parallel spins. The order that is lowest in the list ends 14.9 meV per Ce above this one. The list leaves out further states, from +22 up.", "In our runs on such 4f spins, the parallel order and the best opposed one mostly lie within a few meV, so a difference this large probably comes from another filling of the 4f orbitals. So the order is in doubt.", "This order would keep the crystal's symmetry, but gains by a distortion that changes it, to which another order led.", "A distortion to a lower symmetry strains the crystal by up to 0.4% and shifts atoms by up to 0.01 Å, which is averaged out in the structure that is given. Before that averaging, Ce2 has 6 Br (2 at 3.02 and 4 at 3.05 Å).", "In the relaxed state with parallel spins, an ion's moment is under half of its size here, so that difference isn't a coupling of the spins.", "The spin of the positive moments has a gap of 0.35 eV, with the Fermi level within 0.05 eV of its upper edge.", "Its bands and formation energy have no values with spin–orbit coupling, since the further runs for that didn't find the crystal's magnetic state again.", "The sizes of their spin moments in μB with the coupling, and in brackets without it, are: Ce 1.40 (1.40), net 0.01 (1.96) per formula unit.", "The ground state leaves out spin–orbit coupling, which would change its few states at the Fermi level."]}}